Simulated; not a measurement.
{"formula": "Sr2RhN2", "space_group": "I4/mmm", "property": "magnetic moments under pressure", "method": {"name": "r²SCAN, from cells of slightly less and more volume with the shape and atoms relaxed, at 0 K", "program": "dft", "known_error": "In our tests of r²SCAN on three strongly magnetic metals, the net moment's fall with pressure was within 12% of the measured one in two of them, but three times too small in YFe₂, and in 29 crystals whose d ln m/d ln V was 1 or more, another meta-GGA found no magnetic order in half, and typically differed by a factor of two in the rest."}, "notes": ["The remaining notes are on the crystal's structure and ground state.", "r²SCAN can give a metal moments that are too large, or that the real one lacks, and can choose the wrong order."], "caution": "The crystal's structure or ground state is in some doubt; see the notes after the results.", "structure": {"cell": {"a": 3.864, "c": 12.699}, "sites": [["Sr", "4e", 0, 0, 0.3541], ["Rh", "2a", 0, 0, 0], ["N", "4e", 0, 0, 0.1459]], "relaxed_in": "r²SCAN", "starting_structure": "a calculated one, made by putting other elements into a structure from the Materials Project or the Crystallography Open Database and relaxing it with the learned potential PET-OMat"}, "values": {"log_moment_slope_with_log_volume": -0.05, "hydrostatic_bulk_modulus_GPa": 73.7}, "ground_state": {"method": "r²SCAN", "program": "dft", "energy_above_hull_meV_per_atom": 62, "magnetic_order": "ferromagnetic", "kind_of_order_is_decided_in_this_method": false}, "notes_on_the_results": {"notes": ["With 2% less and more volume (steps of 0.02 in ln V), and the shape and atoms relaxed, in the same magnetic order, the pressure changes by +1.54 and −1.41 GPa, which is a bulk modulus of 73.7 GPa. Each 1% of volume changes a by 0.40% and c by 0.19%.", "The integral of the spin density's size, which is 0.22 μB per atom, changes by +0.06% when squeezed and by −0.16% when stretched, so d ln m/d ln V is −0.05. The net moment changes by +0.001 and −0.003 μB per formula unit.", "The remaining notes are on the crystal's structure and ground state.", "The magnetic order is undecided, since the lowest states are too close to rank with confidence.", "The Rh ions lie on a symmetry axis and, by a rough count from the net moment, may have their d level partly filled. Uniform strains that split it led to no clearly lower state, but no run started from a Jahn–Teller distortion that alternates from ion to ion. So r²SCAN could have missed a gap that needs such a distortion, or an order of the orbitals or charges.", "The ground state leaves out spin–orbit coupling, which is strong on Rh, and can change or remove the moments, and with them the order and any gap."]}, "run_times": {"this_property": ["r²SCAN relaxation in a fixed cell, 5 runs (5 atoms, 972 k-points, spin-polarised): from 9 s (2 steps) to 14 s (4 steps) on 16 vCPUs (AMD EPYC), summing to 54 s."]}}